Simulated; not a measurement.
{"material": "TaTe2", "space_group": "C2/m (12)", "method": "Plane-wave PAW DFT in our DFT code, on a perfect, fully ordered crystal, which may really be disordered, or stable only at another pressure or temperature. The main method, r²SCAN, relaxed it at 0 K within its space group, and searched its primitive cell for a lower electronic or magnetic state. Its Fermi surface is in r²SCAN, PBEsol, LAK (the meta-GGA of Lebeda, Aschebrock and Kümmel), HSE06 and r²SCAN with spin–orbit coupling, all from that structure and any moments, with no further search. Spin–orbit coupling is left out unless it's named. The interpolated bands were cut into sheets at a row of energies, for a thermal mean at 295 K, and Chambers's formula was summed over the electrons' semiclassical orbits on them, without magnetic breakdown. Except in any section on phonons, the scattering isn't calculated. Every state is assumed to have either the same mean free path λ or the same relaxation time, whose size then cancels from the weak-field Hall coefficient.", "definitions": "The Hall tensor R is that of E = (R B) × J, and is negative for electrons. Its mean is a third of its trace. The Hall density is 1/|eR|, from that mean, and counts the carriers only for a single round pocket. ρλ is the resistivity times an equal path, and its mean is that of the mean conductivity. The Hall mobility is the size of the mean R over the mean resistivity, so in an anisotropic metal it mixes directions. It's left out where the anisotropy is extreme, or puts it above the mobility for every choice of axes. The ballistic conductance is per area of the named plane. x lies along a, y in the plane of a and b, and z at right angles to both.", "tests": "Our tests, as shares of a Hall tensor's largest component (or of 0.5e-10 m³/C, if that is more), for assumed scattering: in the main method, finer meshes and sheets moved about 4,000 metals' tensors at 0 K by a median 0.3%, about one in 100 by over 10%, and the worst by 56%. Our own sum over the triangles stands in for the orbits where the usual sheets failed, where ρλ differs over tenfold between directions, or where the tensors at 0 and 295 K lie very far apart. In PBEsol, VASP with BoltzTraP2 repeated 131 cells of up to 8 atoms within a median 2.5% for equal paths and 5% for equal times, though a tenth were over about 20% off, and the worst 73%. The finer settings moved the mean transverse magnetoresistance at 100 T nm by a median 0.3% of itself and up to 20%, where it's over 0.001%. HSE06's k-mesh is twice as coarse as the others', and neither it nor the phonons' meshes were tested.", "lab_check": "Our Hall coefficients missed their lab check, which was fixed beforehand for equal paths. In 15 nonmagnetic compounds at room temperature, two of them silicides and none an aluminide, the main method's differed from the measured ones by a median 59%, with one sign wrong, and 5 of 14 elements' signs were wrong too. For equal times the compounds' differed by 57%, with no sign wrong. With the phonons' own scattering they differed by 39%, with no sign wrong, in the 14 that gave a value. Most of the measurements are of films or were read off figures, and three doubtful ones were left out. Other studies of three of our worst misses, which we looked for only afterwards, differ from those used by up to tenfold and lie nearer to ours, so these figures may overstate our errors up to twofold.", "series": ["The Ta–Te system: Hall coefficients", "Crystals in C2/m with 2+2+2 Te and 1+2 X in the primitive cell: Hall coefficients"], "doubts": ["Dispersion may matter to its structure, and was left out, so any weakly bound layers or chains may lie too far apart.", "Some of these results are doubtful; see the notes after them."], "with_the_phonons'_scattering": "Its phonons weren't calculated, so its stability is unchecked too.", "Hall_coefficient_at_295_K_for_assumed_scattering_1e-10_m3_C": {"r²SCAN": {"equal_mean_free_paths": {"xx": 9.19, "xz": -2.31, "yy": -38.3, "zx": -2.15, "zz": 13.9, "mean": -5.07}, "equal_relaxation_times": {"xx": 7.57, "xz": -0.337, "yy": -28.7, "zx": -0.054, "zz": 13.0, "mean": -2.7}}, "PBEsol": {"equal_mean_free_paths": {"xx": 8.17, "xz": -0.662, "yy": -33.5, "zx": 0.064, "zz": 14.3, "mean": -3.68}, "equal_relaxation_times": {"xx": 6.0, "xz": 1.25, "yy": -26.3, "zx": 1.96, "zz": 11.1, "mean": -3.09}}, "LAK": {"equal_mean_free_paths": {"xx": 9.08, "xz": -1.37, "yy": -39.9, "zx": -1.24, "zz": 11.8, "mean": -6.36}, "equal_relaxation_times": {"xx": 7.2, "xz": -0.042, "yy": -28.4, "zx": 0.191, "zz": 13.1, "mean": -2.7}}, "HSE06": {"equal_mean_free_paths": {"xx": 8.52, "xz": 0.21, "yy": -39.1, "zx": 0.192, "zz": 10.5, "mean": -6.7}, "equal_relaxation_times": {"xx": 7.82, "xz": 0.124, "yy": -27.2, "zx": 0.271, "zz": 14.8, "mean": -1.52}}, "r²SCAN with spin–orbit coupling": {"equal_mean_free_paths": {"xx": 10.7, "xz": 4.08, "yy": -25.2, "zx": 4.85, "zz": 15.1, "mean": 0.205}, "equal_relaxation_times": {"xx": 8.9, "xz": 5.4, "yy": -9.31, "zx": 6.85, "zz": 18.5, "mean": 6.03}}}, "its_mean_for_equal_paths": {"sign": "The methods disagree on its sign.", "range_across_methods_1e-10_m3_C": 6.91, "as_percent_of_their_mean_size": 160.0}, "from_that_mean": {"r²SCAN": {"sign": "as of electrons", "Hall_density_1e22_per_cm3": 1.23, "Hall_density_per_atom": 0.343, "Hall_mobility_for_each_nm_of_path_cm2_V_s": 1.28}, "PBEsol": {"sign": "as of electrons", "Hall_density_1e22_per_cm3": 1.69, "Hall_density_per_atom": 0.473, "Hall_mobility_for_each_nm_of_path_cm2_V_s": 0.924}, "LAK": {"sign": "as of electrons", "Hall_density_1e22_per_cm3": 0.982, "Hall_density_per_atom": 0.274, "Hall_mobility_for_each_nm_of_path_cm2_V_s": 1.64}, "HSE06": {"sign": "as of electrons", "Hall_density_1e22_per_cm3": 0.931, "Hall_density_per_atom": 0.26, "Hall_mobility_for_each_nm_of_path_cm2_V_s": 1.71}}, "by_band_in_r²SCAN_for_equal_paths": {"about": "The bands near the Fermi level, upwards in energy, but for those with next to no part. Two that a screw axis sticks together on a face of the zone count as one.", "bands": [{"percent_of_the_conductivity": 53.4, "part_of_the_mean_Hall_coefficient_1e-10_m3_C": 14.9}, {"percent_of_the_conductivity": 46.5, "part_of_the_mean_Hall_coefficient_1e-10_m3_C": -20.0}, {"percent_of_the_conductivity": 0.0, "part_of_the_mean_Hall_coefficient_1e-10_m3_C": -0.031}]}, "magnetoresistance": {"about": "The rise of the resistivity in a field, in % and to no finer than 0.001, for equal paths. It depends only on the field times the path. A mean is over fields and currents along x, y and z. These values have no lab check.", "transverse_mean": {"r²SCAN": {"100 T nm": 3.4, "1000 T nm": 68.0}, "PBEsol": {"100 T nm": 3.5, "1000 T nm": 68.0}, "LAK": {"100 T nm": 3.3, "1000 T nm": 70.0}, "HSE06": {"100 T nm": 3.2, "1000 T nm": 71.0}, "r²SCAN with spin–orbit coupling": {"100 T nm": 2.8, "1000 T nm": 68.0}}, "longitudinal_mean": {"r²SCAN": {"100 T nm": 2.3, "1000 T nm": 34.0}, "PBEsol": {"100 T nm": 2.4, "1000 T nm": 35.0}, "LAK": {"100 T nm": 2.2, "1000 T nm": 35.0}, "HSE06": {"100 T nm": 2.1, "1000 T nm": 36.0}, "r²SCAN with spin–orbit coupling": {"100 T nm": 1.6, "1000 T nm": 28.0}}, "in_r²SCAN_at_100_T_nm": {"field along x": {"current along x": 2.8, "current along y": 2.8, "current along z": 4.7}, "field along y": {"current along x": 3.1, "current along y": 0.69, "current along z": 1.9}, "field along z": {"current along x": 5.4, "current along y": 2.7, "current along z": 3.5}}}, "Fermi_surface": {"r²SCAN": {"rho_lambda_1e-16_ohm_m2": {"xx": 89.2, "xz": 3.47, "yy": 18.8, "zx": 3.47, "zz": 88.3, "mean": 39.6}, "mean_speed_1e5_m_s": 3.96, "ballistic_conductance_1e15_S_m2": {"(001)": 0.117, "(100)": 0.109, "(010)": 0.3, "(110)": 0.294, "(101)": 0.114, "(011)": 0.281, "(111)": 0.268}}, "PBEsol": {"rho_lambda_1e-16_ohm_m2": {"xx": 88.1, "xz": 10.6, "yy": 19.4, "zx": 10.6, "zz": 83.0, "mean": 39.8}, "mean_speed_1e5_m_s": 3.86, "ballistic_conductance_1e15_S_m2": {"(001)": 0.122, "(100)": 0.107, "(010)": 0.294, "(110)": 0.288, "(101)": 0.115, "(011)": 0.276, "(111)": 0.263}}, "LAK": {"rho_lambda_1e-16_ohm_m2": {"xx": 86.1, "xz": 1.34, "yy": 18.2, "zx": 1.34, "zz": 92.8, "mean": 38.8}, "mean_speed_1e5_m_s": 4.11, "ballistic_conductance_1e15_S_m2": {"(001)": 0.114, "(100)": 0.112, "(010)": 0.309, "(110)": 0.302, "(101)": 0.113, "(011)": 0.289, "(111)": 0.275}}, "HSE06": {"rho_lambda_1e-16_ohm_m2": {"xx": 92.2, "xz": -0.118, "yy": 18.1, "zx": -0.118, "zz": 95.4, "mean": 39.2}, "mean_speed_1e5_m_s": 4.59, "ballistic_conductance_1e15_S_m2": {"(001)": 0.112, "(100)": 0.107, "(010)": 0.309, "(110)": 0.302, "(101)": 0.111, "(011)": 0.289, "(111)": 0.276}}, "r²SCAN with spin–orbit coupling": {"rho_lambda_1e-16_ohm_m2": {"xx": 125.0, "xz": 7.01, "yy": 20.5, "zx": 7.01, "zz": 111.0, "mean": 45.5}, "mean_speed_1e5_m_s": 3.66, "ballistic_conductance_1e15_S_m2": {"(001)": 0.0977, "(100)": 0.0848, "(010)": 0.274, "(110)": 0.267, "(101)": 0.093, "(011)": 0.255, "(111)": 0.242}}}, "at_0_K": {"Hall_coefficient_1e-10_m3_C": {"r²SCAN": {"equal_mean_free_paths": {"xx": 12.5, "xz": -4.55, "yy": -48.7, "zx": -4.77, "zz": 14.2, "mean": -7.34}, "equal_relaxation_times": {"xx": 8.68, "xz": -1.4, "yy": -32.9, "zx": -1.1, "zz": 13.2, "mean": -3.65}}, "r²SCAN with spin–orbit coupling": {"equal_mean_free_paths": {"xx": 8.37, "xz": 6.02, "yy": -23.6, "zx": 7.35, "zz": 10.5, "mean": -1.56}, "equal_relaxation_times": {"xx": 7.58, "xz": 6.32, "yy": -8.42, "zx": 8.43, "zz": 17.4, "mean": 5.53}}}, "largest_change_of_a_component_with_finer_meshes_and_sheets_in_r²SCAN": {"equal_mean_free_paths": {"1e-10_m3_C": 0.19, "percent_of_the_largest_component": 0.4}, "equal_relaxation_times": {"1e-10_m3_C": 0.073, "percent_of_the_largest_component": 0.2}}}, "copper_calculated_likewise": {"Hall_coefficient_at_295_K_1e-10_m3_C": {"with_the_phonons'_scattering": {"r²SCAN": -0.399, "PBEsol": -0.389, "RPBE": -0.477}, "equal_mean_free_paths": {"r²SCAN": -0.357, "PBEsol": -0.358, "LAK": -0.35, "HSE06": -0.375}, "equal_relaxation_times": {"r²SCAN": -0.452, "PBEsol": -0.453, "LAK": -0.444, "HSE06": -0.472}}, "transverse_magnetoresistance_at_100_T_nm_percent": {"r²SCAN": 0.027, "PBEsol": 0.027, "LAK": 0.027, "HSE06": 0.028}}, "structure_in_r²SCAN": {"conventional_cell": {"lengths_A": [15.2577, 3.6897, 9.6855], "angles_deg": [90.0, 112.87, 90.0]}, "primitive_vectors_A": [[7.6288, -1.8448, 0.0], [7.6288, 1.8448, 0.0], [-3.7643, 0.0, 8.9241]], "fractional_sites": [["Ta", 0.0, 0.0, 0.0], ["Ta", 0.3603, 0.3603, 0.7093], ["Ta", 0.6397, 0.6397, 0.2907], ["Te", 0.009, 0.009, 0.3024], ["Te", 0.991, 0.991, 0.6976], ["Te", 0.2932, 0.2932, 0.3824], ["Te", 0.7068, 0.7068, 0.6176], ["Te", 0.355, 0.355, 0.9817], ["Te", 0.645, 0.645, 0.0183]]}, "notes_on_the_results": {"doubts": ["In HSE06 the program warned of a possible lower state, with a gap or unpaired spins, though true metals can get that warning too. None was searched for.", "In r²SCAN its bands' parts of the mean Hall coefficient for equal paths nearly cancel, so unequal scattering could change even its sign.", "In r²SCAN its ρλ differs 4.9-fold between directions, so a polycrystal's Hall coefficient can lie far from this mean."]}, "run_times": ["r²SCAN relaxation of the crystal, with a search for lower electronic states, in our DFT code (9 atoms): 381 s on 32 vCPUs (AMD EPYC).", "r²SCAN Fermi sheets at 295 K, with their orbits in a magnetic field, in our DFT code (9 atoms): 216 s on 16 vCPUs (AMD EPYC).", "r²SCAN Fermi sheets at 0 K, with their orbits in a magnetic field, in our DFT code, 2 runs (9 atoms): 206 to 303 s each on 16 vCPUs (Intel Xeon).", "PBEsol Fermi sheets at 295 K, with their orbits in a magnetic field, in our DFT code (9 atoms): 340 s on 16 vCPUs (Intel Xeon).", "LAK Fermi sheets at 295 K, with their orbits in a magnetic field, in our DFT code (9 atoms): 292 s on 16 vCPUs (Intel Xeon).", "HSE06 Fermi sheets at 295 K, with their orbits in a magnetic field, in our DFT code (9 atoms): 730 s on 16 vCPUs (Intel Xeon).", "r²SCAN with spin–orbit coupling Fermi sheets at 295 K, with their orbits in a magnetic field, in our DFT code (9 atoms): 807 s on 16 vCPUs (Intel Xeon).", "r²SCAN with spin–orbit coupling Fermi sheets at 0 K, with their orbits in a magnetic field, in our DFT code (9 atoms): 323 s on 16 vCPUs (AMD EPYC)."]}